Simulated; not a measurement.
{"formula": "La6PtP2S3", "space_group": "C2/m", "property": "electric field gradients and quadrupole couplings", "method": {"name": "r²SCAN+rVV10", "program": "dft", "known_error": "In our tests on 74 crystals, none a known magnet or with a U, 83 quadrupole couplings lay typically 10% from the measured ones, but small ones can be far off, and in four salts with nearly degenerate d orbitals Fe's Mössbauer splittings were mostly 1.6 to 3 times too large."}, "notes": ["The gradients are for atoms at rest. Vzz is the tensor's principal value of largest size. A coupling is the size of eQVzz/h, for the isotope's tabulated quadrupole moment Q (Stone, IAEA, INDC(NDS)-0833, 2021). A site's number counts its element's sites in the structure's order.", "Spin–orbit coupling is left out, which can move the gradients at and beside Pt. In our tests it moved some heavy elements' by next to nothing, and Bi's in Bi₂Se₃ by over half.", "The gradients are those of the magnetic state, whose order, uneven filling of the orbitals or slight distortion can give a site a gradient or an asymmetry that the structure's symmetry forbids. Where it makes a site's atoms differ, the largest is given. An NQR line leaves out the hyperfine field of that order, which would split it."], "caution": "Some of these results are doubtful; see the notes after them.", "structure": {"cell": {"a": 18.403, "b": 4.186, "c": 8.48, "beta": 103.15}, "sites": [["La", "4i", 0.1679, 0, 0.0884], ["La", "4i", 0.1681, 0, 0.5807], ["La", "4i", 0.499, 0, 0.7513], ["Pt", "2a", 0, 0, 0], ["P", "4i", 0.3335, 0, 0.6659], ["S", "2c", 0, 0, 0.5], ["S", "4i", 0.3323, 0, 0.1663]], "relaxed_in": "r²SCAN+rVV10", "starting_structure": "a calculated one from the Alexandria database"}, "values": {"sites": {"La1": {"Vzz_1e21_V_per_m2": 1.72, "asymmetry": 0.18, "Vzz_axis": "along its bonds to Pt and S", "isotope": "139La", "quadrupole_coupling_size_MHz": 8.55, "highest_NQR_line_MHz": 1.83}, "La2": {"Vzz_1e21_V_per_m2": 0.63, "asymmetry": 0.24, "Vzz_axis": "at 68° to its shortest bond (to P)", "isotope": "139La", "quadrupole_coupling_size_MHz": 3.15, "highest_NQR_line_MHz": 0.67}, "La3": {"Vzz_1e21_V_per_m2": -3.59, "asymmetry": 0.8, "Vzz_axis": "along its bonds to P and S", "isotope": "139La", "quadrupole_coupling_size_MHz": 17.9, "highest_NQR_line_MHz": 3.57}, "Pt": {"Vzz_1e21_V_per_m2": null}, "P": {"Vzz_1e21_V_per_m2": 0.57, "asymmetry": 0.22}, "S1": {"Vzz_1e21_V_per_m2": -0.84, "asymmetry": 0.56, "isotope": "33S", "quadrupole_coupling_size_MHz": 1.42, "highest_NQR_line_MHz": 0.744}, "S2": {"Vzz_1e21_V_per_m2": -0.74, "asymmetry": 0.55, "isotope": "33S", "quadrupole_coupling_size_MHz": 1.24, "highest_NQR_line_MHz": 0.652}}}, "ground_state": {"method": "r²SCAN+rVV10", "program": "dft", "energy_above_hull_meV_per_atom": 51, "magnetic_order": "ferromagnetic", "kind_of_order_is_decided_in_this_method": false}, "notes_on_the_results": {"notes": ["In 10²¹ V/m², Vzz comes out as −12.2 (asymmetry 0.51) at Pt. That isn't given as a value, since it's what is left of large parts that cancel, on which our codes have disagreed.", "At La1, a coarser mesh of k-points changes the gradient by 12%.", "At La2, a coarser mesh of k-points changes the gradient by 20%.", "At P, S1 and S2, a coarser mesh of k-points may change the gradient by up to a quarter, or by 0.04 × 10²¹ V/m² where it is small.", "The remaining notes are on the crystal's structure and ground state.", "The magnetic order is undecided, since a rougher run with opposed spins, which are slight within the atomic spheres, ended near or below parallel spins and wasn't followed up. DFT often gives a metal weak moments that the real one lacks, so this one's may not be real.", "The moments vanish in a run with spin–orbit coupling, so the magnetic order that is given may exist only without it."]}, "run_times": {"this_property": ["r²SCAN+rVV10 single point with electric field gradients, 2 runs (12 atoms, spin-polarised): 43 s (288 k-points) and 99 s (648 k-points) on 16 vCPUs (AMD EPYC)."]}}